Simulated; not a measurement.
{"formula": "VHSe2", "space_group": "R3m", "property": "one free layer's structure and bands, and the energy to peel it off the crystal", "method": {"name": "r²SCAN+rVV10, with HSE06 for the gap that is marked so", "program": "dft", "known_error": "In our tests its exfoliation energies lay within the wide scatter of measurements for three crystals and 35% under the one measurement for a fourth, the gaps of 11 monolayers were on average a fifth narrower than tunnelling spectra give on a substrate (which itself narrows them), and the ionisation energies of three dichalcogenides were within 0.15 eV of the usual values on a substrate, so that with the narrow gaps their affinities came out 0.4 to 0.6 eV too large, while wide-gap BN's ionisation energy was 1.5 eV too small. Those tests were all without HSE06."}, "notes": ["Here k is in the reciprocal vectors of the layer's cell.", "The layer's values leave out spin–orbit coupling.", "The shortest contact between the crystal's layers is Se–Se.", "The layer was relaxed with about 14 Å of vacuum between its images, keeping its symmetry, and wasn't tested for distortions or unstable vibrations. Its cell is converged to about 0.3% by its stress, with any steps made between relaxations in fixed cells.", "The space group and the ground state are the bulk crystal's, as are the sizes of the errors in the later notes, though their warnings about the method hold for the layer too."], "caution": "Some of these results are doubtful; see the notes after them.", "structure": {"free_layer": {"layer_group_in_its_standard_setting": "p-6m2", "cell": {"a": 3.245, "b": 3.245, "gamma": 120.0}, "columns": ["element", "x", "y", "height_Å"], "atoms": [["V", 0.0, 0.0, 0.0], ["H", 0.3333, 0.6667, 0.0], ["Se", 0.6667, 0.3333, -1.677], ["Se", 0.6667, 0.3333, 1.677]], "relaxed_in": "r²SCAN+rVV10"}, "bulk_crystal": {"cell": {"a": 3.245, "c": 19.875}, "sites": [["V", "3a", 0, 0, 0], ["H", "3a", 0, 0, 0.3331], ["Se", "3a", 0, 0, 0.5822], ["Se", "3a", 0, 0, 0.751]], "relaxed_in": "r²SCAN+rVV10", "starting_structure": "a calculated one from the Alexandria database"}}, "values": {"exfoliation_energy_meV_per_Å2": 22.6, "exfoliation_energy_meV_per_atom": 51, "layer_band_gap_eV": 1.75, "layer_gap_is_direct": false, "layer_least_direct_gap_eV": 1.95, "layer_valence_top_at": "Γ", "layer_conduction_bottom_at": "a point near k = (0.2, 0.19)", "layer_band_gap_hse06_eV": 2.26, "layer_ionisation_energy_eV": 6.14, "layer_electron_affinity_eV": 4.39, "layer_magnetic_order": "none", "layer_thickness_between_outermost_nuclei_Å": 3.35, "layer_strain_when_freed_percent": 0.0, "layer_spacing_in_the_crystal_Å": 6.63, "shortest_contact_between_layers_Å": 3.77}, "ground_state": {"method": "r²SCAN+rVV10", "program": "dft", "energy_above_hull_meV_per_atom": 30, "magnetic_order": "none"}, "notes_on_the_results": {"notes": ["Where the edges lie is less sure than the gap, since other valleys may come close.", "In HSE06, by the DFT code, at the same positions and without spin–orbit coupling, the layer's gap is 2.26 eV, indirect by 0.34 eV. The crystal's gap in HSE06 is 1.41 eV.", "The remaining notes are on the crystal's structure and ground state.", "At its size, the gap in r²SCAN+rVV10 is typically 20 to 40% too narrow, by our tests, and can be under half the real one."]}, "run_times": {"this_property": ["r²SCAN+rVV10 single point, 4 runs (4 atoms): from 5 s (49 k-points, cell with vacuum) to 36 s (600 k-points) on 4 vCPUs (Intel Xeon), summing to 75 s.", "r²SCAN+rVV10 relaxation in a fixed cell, 2 runs (4 atoms, 100 k-points, cell with vacuum, 3 steps): 13 to 14 s each on 4 vCPUs (Intel Xeon).", "r²SCAN+rVV10 single point with band energies, 3 runs (4 atoms, 49 k-points, cell with vacuum): from 10 s (bands at 24 k-points) to 12 s (bands at 41 k-points) on 4 vCPUs (Intel Xeon), summing to 34 s.", "HSE06 single point with band energies, 2 runs (4 atoms): 13 s (98 k-points, bands at 7 k-points, cell with vacuum) and 15 s (432 k-points, bands at 6 k-points) on 16 vCPUs (AMD EPYC).", "HSE06 single point (4 atoms, 432 k-points): 12 s on 16 vCPUs (AMD EPYC).", "Together these used 20 vCPU-minutes."]}}